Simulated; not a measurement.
{"formula": "TiFeNiIr", "space_group": "Pmmm", "property": "relaxed structure and formation energy", "method": {"name": "r²SCAN", "program": "dft", "known_error": "On magnetic metals in our tests, it missed measured formation enthalpies by 0.08 eV per atom and volumes by 2% on average. Its competing phases and elements may have used any of our builds. Put on one zero, their energies agreed within 0.13 meV per atom in nine of ten, but about one magnetic run in fifty ended in another state."}, "notes": ["A learned potential took the relaxation's first steps, and DFT finished it. No distortion of lower symmetry was looked for, except any that an order of spins or orbitals brings, so the crystal may be unstable against one.", "The values with spin–orbit coupling rest on a further run, with no atom moved and the spins started along c. All the others leave it out.", "The hull is built from a list of measured and predicted phases of these elements, in the same method. Most of those were relaxed by a learned potential and then loosely by DFT, which in a few left the potential's cell as it was.", "In our tests the cohesive energies of 22 transition metals missed by 0.4 eV per atom on average, and a compound carries its elements' errors in proportion.", "The states at the Fermi level are averaged over about 0.1 eV.", "Our list of phases has no other structure of this formula, so none was compared.", "r²SCAN puts the magnetic metals Cr, Fe and Co too low in energy beside many of their compounds, so one that has been made can seem unstable, most of all where that element is among its competing phases. In our tests, the formation energies of CoSb, Co₂P, Zr₂Co, HfCo₂, FeGe, FeSi and Cr₃Si lay about 0.1 to 0.2 eV per atom above measured ones, but those of Pt's alloys with Cr or Fe (CrPt₃, FePt, FePt₃ and Fe₃Pt) lay about as far below.", "r²SCAN can give a metal moments that are too large, or that the real one lacks, and can choose the wrong order."], "structure": {"cell": {"a": 3.624, "b": 3.73, "c": 3.829}, "sites": [["Ti", "1a", 0, 0, 0], ["Fe", "1g", 0, 0.5, 0.5], ["Ni", "1d", 0.5, 0, 0.5], ["Ir", "1f", 0.5, 0.5, 0]], "relaxed_in": "r²SCAN", "before_relaxation": {"source": "a calculated one from the Alexandria database", "space_group": "Pmmm", "cell": {"a": 3.68, "b": 3.746, "c": 3.797}, "sites": [["Ti", "1a", 0, 0, 0], ["Fe", "1g", 0, 0.5, 0.5], ["Ni", "1d", 0.5, 0, 0.5], ["Ir", "1f", 0.5, 0.5, 0]]}}, "values": {"formation_energy_eV_per_atom": -0.488, "energy_above_hull_meV_per_atom": 55, "cohesive_energy_eV_per_atom": 5.77, "band_gap_eV": 0.0, "states_at_fermi_level_per_eV_per_atom": 0.54, "unenhanced_sommerfeld_coefficient_mJ_per_K2_per_mol_of_atoms": 1.28, "density_g_per_cm3": 11.38, "volume_Å3_per_atom": 12.94, "magnetic_order": "ferromagnetic", "kind_of_order_is_decided_in_this_method": true, "net_moment_μB_per_formula_unit": 2.67, "formation_energy_with_spin_orbit_eV_per_atom": -0.484, "band_gap_with_spin_orbit_eV": 0.0, "states_at_fermi_level_with_spin_orbit_per_eV_per_atom": 0.55, "dimensions_of_bonding": 3, "is_polar": false, "nearest_neighbours_Å": {"Fe–Ni": 2.6, "Ti–Ir": 2.6}, "neighbours": {"Ti": "4 Ir at 2.60 Å, 4 Ni at 2.64 Å and 4 Fe at 2.67 Å [cuboctahedron]", "Fe": "4 Ni at 2.60 Å, 4 Ir at 2.64 Å and 4 Ti at 2.67 Å [cuboctahedron]", "Ni": "4 Fe at 2.60 Å, 4 Ti at 2.64 Å and 4 Ir at 2.67 Å [cuboctahedron]", "Ir": "4 Ti at 2.60 Å, 4 Fe at 2.64 Å and 4 Ni at 2.67 Å [cuboctahedron]"}, "shortest_distances_of_other_pairs_Å": {"Ti–Ti": 3.62, "Fe–Fe": 3.62, "Ni–Ni": 3.62, "Ir–Ir": 3.62}, "lowest_mixture_of_other_formulas": [{"formula": "TiNiIr", "space_group": "P6_3/mmc", "share_of_atoms": 0.57, "formation_energy_eV_per_atom": -0.718, "structure_is_by_analogy": true}, {"formula": "Fe8Ni", "space_group": "I4/mmm", "share_of_atoms": 0.27, "formation_energy_eV_per_atom": -0.044, "structure_is_from": "Alexandria"}, {"formula": "Ti5FeIr6", "space_group": "Immm", "share_of_atoms": 0.12, "formation_energy_eV_per_atom": -0.864, "structure_is_by_analogy": true}, {"formula": "TiNi3", "space_group": "P6_3/mmc", "share_of_atoms": 0.04, "formation_energy_eV_per_atom": -0.465, "structure_is_from": "the Materials Project"}], "energy_above_that_mixture_meV_per_atom": 55}, "notes_on_the_results": {"notes": ["The formation energy is relative to ω-Ti (lower in r²SCAN than its usual form), ferromagnetic bcc Fe, ferromagnetic fcc Ni and fcc Ir."]}, "run_times": {"relaxation_and_ground_state": ["The learned potential PET-OMat, first guess at the structure, which DFT may not use (4 atoms): 6 s on 4 vCPUs (Intel Xeon).", "r²SCAN single point (4 atoms, 200 k-points, spin-polarised): 13 s on 4 vCPUs (AMD EPYC).", "r²SCAN relaxation, 5 runs (spin-polarised): from 11 s (4 atoms, 686 k-points, 6 steps) to 29 s (4 atoms, 4,056 k-points, 6 steps) on 16 vCPUs (AMD EPYC), summing to 97 s.", "r²SCAN single point, 13 runs (light settings): from 7 s (4 atoms, 896 k-points) to 24 s (8 atoms, 448 k-points, spin-polarised) on 4 vCPUs (AMD EPYC), summing to 3.6 min.", "r²SCAN single point, 3 runs (spin-polarised): from 15 s (8 atoms, 880 k-points) to 35 s (16 atoms, 462 k-points) on 16 vCPUs (AMD EPYC), summing to 67 s.", "r²SCAN single point with band energies (4 atoms, 4,056 k-points, bands at 615 k-points, spin-polarised): 18 s on 16 vCPUs (AMD EPYC).", "r²SCAN single point with density of states (4 atoms, 2,662 k-points, spin-polarised): 15 s on 16 vCPUs (AMD EPYC).", "r²SCAN+SOC single point with density of states (4 atoms, 2,662 k-points): 38 s on 16 vCPUs (AMD EPYC).", "Together these used 78 vCPU-minutes."]}}